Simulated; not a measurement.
{"formula": "Na2SnGeO4", "space_group": "Pmn2_1", "property": "band gap", "method": {"name": "HSE06, without phonons or spin–orbit coupling, but for the values that name the coupling", "program": "dft", "known_error": "In our tests on 31 oxides and halides of Zn, Cd, Ga, In, Ge, Sn or Sb, HSE06's gap was nearly always narrower than the measured one, by 0.55 eV on average."}, "notes": ["HSE06's band edges were sought on its k-mesh, at points where the ground state's bands lie at or near their edges, and where its own levels pointed to a narrower gap. So a place that symmetry doesn't fix is usually taken from those bands, and is only rough.", "The change that spin–orbit coupling makes to the gap is from HSE06 made self-consistent with it.", "Coordinates of k are in the reciprocal axes of the conventional cell."], "structure": {"cell": {"a": 7.708, "b": 5.934, "c": 5.104}, "sites": [["Na", "4b", 0.237, 0.1806, 0], ["Sn", "2a", 0, 0.7398, 0.0022], ["Ge", "2a", 0, 0.3566, 0.5314], ["O", "2a", 0, 0.4103, 0.878], ["O", "2a", 0, 0.6331, 0.3925], ["O", "4b", 0.193, 0.213, 0.4643]], "relaxed_in": "r²SCAN", "starting_structure": "a calculated one from the Alexandria database"}, "values": {"band_gap_eV": 3.83, "gap_type": "indirect", "valence_top_at": "zone-boundary point k = (0.5, 0.5, 0.5)", "conduction_bottom_at": "near k = (0.38, 0.5, 0.02)", "least_direct_gap_eV": 3.9, "least_direct_gap_at": "near k = (0.42, 0.5, 0)", "band_gap_with_spin_orbit_eV": 3.8, "least_direct_gap_with_spin_orbit_eV": 3.87}, "ground_state": {"method": "r²SCAN", "program": "dft", "energy_above_hull_meV_per_atom": 43, "band_gap_eV": 3.24, "band_gap_with_spin_orbit_eV": 3.22, "magnetic_order": "none"}, "run_times": {"this_property": ["HSE06 single point with band energies, 2 runs (16 atoms, 24 k-points): 27 s (bands at 3 k-points) and 40 s (bands at 6 k-points) on 16 vCPUs (Intel Xeon).", "HSE06+SOC single point with band energies (16 atoms, 24 k-points, bands at 3 k-points): 2.7 min on 16 vCPUs (Intel Xeon).", "Together these used 61 vCPU-minutes."]}}